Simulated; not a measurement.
{"formula": "Ge2Sb2Se5", "space_group": "P-3m1", "property": "lattice thermal conductivity", "of": {"temperature_K": 600}, "method": {"name": "the phonons' Boltzmann equation with three-phonon, four-phonon and isotope scattering but none by electrons, and wave-like tunnelling between branches, on forces from r²SCAN+rVV10", "program": "The DFT code, phono3py 4.13 and FourPhonon 1.3, with our own scripts for the force constants", "known_error": "In our tests near 300 K, some in PBEsol, crystals that were too anharmonic for this method or had imaginary modes came out at 0.3 to 4 times the measured value."}, "notes": ["The crystal is taken as perfectly ordered, and any mixing of its elements on one kind of site, as in a solid solution, would usually lower the conductivity, and greatly if their masses differ widely.", "An element's sites are numbered in the order in which the structure lists them.", "The supercells' electrons are smeared by 0.2 eV, which weakens any anomaly that comes from the Fermi surface.", "Wavevectors q are in the reciprocal axes of the conventional cell.", "The values leave out spin–orbit coupling."], "caution": "Some of these results are doubtful; see the notes after them.", "structure": {"cell": {"a": 3.948, "c": 16.946}, "sites": [["Ge", "2c", 0, 0, 0.3393], ["Sb", "2d", "1/3", "2/3", 0.1129], ["Se", "1a", 0, 0, 0], ["Se", "2d", "1/3", "2/3", 0.4145], ["Se", "2d", "1/3", "2/3", 0.7929]], "relaxed_in": "r²SCAN+rVV10", "starting_structure": "a calculated one from the Alexandria database"}, "values": {"conductivity_W_per_m_K": null}, "ground_state": {"method": "r²SCAN+rVV10", "program": "dft", "energy_above_hull_meV_per_atom": 65, "magnetic_order": "none"}, "notes_on_the_results": {"notes": ["The conductivity isn't settled, since at 600 K the calculated widths of its phonons are on average 9.1% of their frequencies, and we trust this perturbation theory only up to 8%. The fitted force constants give no imaginary phonon.", "Much of the heat would pass by tunnelling between modes, which this method overestimates in a crystal of weakly bound layers, chains or molecules. The solution itself came to 0.85 W/(m K), as a mean over directions. That and the figures below may be far off, and count as no values. In our tests, crystals that were too anharmonic mostly came out at 0.4 to 0.9 times their measured conductivities, but CuI at 4 times. The force constants were fitted to the forces in 100 randomly displaced supercells, without the long-range forces of Born charges, which need a gap.", "By direction, the solution came to 1.10 W/(m K) in the plane of a and b, and 0.37 along c. The lowest isn't settled, since much of it is tunnelling between modes, which this method overestimates across weakly bound layers or chains.", "In r²SCAN+rVV10 the crystal has no gap, or one of under 0.1 eV. Heat that electrons carry, which is most of a good metal's, is left out, and so is their scattering of phonons. In our test, InAs, InSb and black phosphorus, whose calculated gaps are under 0.1 eV, came within 13% of their measured conductivities. Cu, TiC and θ-TaN came within 15% of the lattice's part in published calculations that have that scattering, but W was 4 times as high. Al was about 2 to 3.5 times as high as published even without it. TiN, HfN, TaC and NbC, which were checked for their high values, were 4 to 9 times as high as published lattice parts.", "The heat capacity is 1.62 MJ/(m³ K). In displacements as large as classical thermal motion's, the cubic forces are 27% of the harmonic ones. The strongest bonds set that figure, which says little of a loosely held atom. Over all the modes, most of which carry little heat, the phonons' widths are on average 9.1% of their frequencies. Four-phonon collisions make 18% of the scattering of those that carry the heat.", "Half of the heat is carried by phonons below 50 cm⁻¹, and nine tenths below 95, in a spectrum that reaches 223. Half is carried by free paths of over 2.9 nm, in modes that hold 4.7% of the heat capacity. Half is carried by phonons that are faster than 1.4 km/s, and half by those that live longer than 2.1 ps. These medians follow whichever modes still carry the heat, so more scattering can raise them.", "By frequency, in steps of 20 cm⁻¹ from zero, the shares of the heat are 14, 24, 22, 23, 9, 2 and 2%, with 5% above 140. By branch, counted from the lowest at each wavevector, the first 6 carry 15, 14, 14, 7, 8 and 8%, and the other 21 together 34%.", "These are the 8 modes with the largest shares of the heat on this mesh of 867 wavevectors, each with its number of equivalent wavevectors, its frequency, speed and lifetime, and their joint share: branch 3 at q = (1/17, 0, 0), ×6, 20 cm⁻¹, 3.3 km/s, 13 ps, 4.7%; branch 2 at q = (1/17, 0, 0), ×6, 11 cm⁻¹, 2.1 km/s, 20 ps, 3.1%; branch 1 at q = (1/17, 0, 0), ×6, 11 cm⁻¹, 2.1 km/s, 17 ps, 2.5%; branch 2 at q = (1/17, 1/17, 1/3), ×12, 21 cm⁻¹, 2.1 km/s, 5.9 ps, 1.4%; branch 2 at q = (0, 1/17, 1/3), ×6, 13 cm⁻¹, 1.4 km/s, 17 ps, 1.1%; branch 6 at q = (1/17, 1/17, 1/3), ×12, 43 cm⁻¹, 2.6 km/s, 3.3 ps, 1.1%; branch 3 at q = (0, 0, 1/3), ×2, 16 cm⁻¹, 2.0 km/s, 17 ps, 1.1%; branch 1 at q = (1/17, 0, 1/3), ×6, 12 cm⁻¹, 1.6 km/s, 12 ps, 1.0%. The modes nearest Γ also stand for the longer waves that the mesh misses, so their shares, and those of the lowest frequencies, depend on the mesh. The four-phonon rates are sampled at random, so the lifetime and share of a mode that is scattered mostly that way can be far off.", "It would be 18% higher without four-phonon scattering, the same with one isotope of each element, and 2% lower by relaxation times, which treat every collision as resisting the flow. Tunnelling between modes gives 27% of it, or 0.23 W/(m K), which is left out of the shares of the heat above. Our own correction for the longest sound waves, which phono3py's mesh samples poorly, gives 5% of the conductivity. In grains of 100 nm, whose walls scatter every phonon, it is 0.80 W/(m K), or 94% as much. That includes 0.23 W/(m K) of tunnelling, which was calculated again with the walls' scattering added to the modes' widths. Of the heat in those grains, tunnelling aside, half is carried below 54 cm⁻¹ and nine tenths below 97, and the lowest three branches carry 40%. Tunnelling isn't calculated again for the mean values without four-phonon scattering and with one isotope of each element, but is held at 0.23 W/(m K).", "By the fitted force constants, the lowest optical mode at Γ is 34 cm⁻¹, moving the atoms mostly perpendicular to c, with 40% of its kinetic energy on Se (30% on Se2), 31% on Sb and 29% on Ge; and the lowest mode of the waves that double the cell, at A, is 17 cm⁻¹, moving the atoms mostly perpendicular to c, with 48% of its kinetic energy on Sb and 44% on Se (25% on Se3 and 13% on Se1). Under 40 cm⁻¹ the fit can be off by tens of cm⁻¹, and can hide a weak instability. A mode can be low because its atoms are heavy, so these shares needn't show which atom is held most loosely.", "At 600 K its phonons are strongly damped. Heat then also shifts their frequencies, which is left out, and can change the value by a third or more.", "A separate calculation of its harmonic spectrum, by frozen waves, found no imaginary mode at its own wavevectors.", "The remaining notes are on the crystal's structure and ground state.", "Another structure of this formula, one from OQMD in space group P-3m1 too but with its atoms arranged differently, lies 22 meV per atom below the crystal.", "The ground state's bands, in r²SCAN+rVV10, touch or overlap only slightly, and that functional can close a real gap."]}, "run_times": {"this_property": ["Drawing of randomly displaced supercells: 1 s on 4 vCPUs (AMD EPYC).", "r²SCAN+rVV10 single point, 104 runs: from 14 s (27 atoms, 32 k-points) to 66 s (45 atoms, 36 k-points) on 16 vCPUs, summing to 64 min.", "phono3py and FourPhonon, phonon Boltzmann transport with three-phonon scattering and randomly sampled four-phonon processes, after a fit of force constants to given forces (9 atoms, 867 three-phonon q-points): 2.6 min on 16 vCPUs (AMD EPYC).", "Together these used 18 vCPU-hours."]}}